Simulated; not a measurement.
{"formula": "BaAgZn2", "space_group": "Pmmn", "property": "relaxed structure and formation energy", "method": {"name": "r²SCAN", "program": "dft", "known_error": "On alloys and other crystals with few anions or none in our tests, it missed measured formation enthalpies by 0.05 eV per atom and volumes by 1.5% on average. Its competing phases and elements may have used any of our builds. Put on one zero, their energies agreed within 0.13 meV per atom in nine of ten, but about one magnetic run in fifty ended in another state."}, "notes": ["A learned potential took the relaxation's first steps, and DFT finished it. No distortion of lower symmetry was looked for, except any that an order of spins or orbitals brings, so the crystal may be unstable against one.", "The hull is built from a list of measured and predicted phases of these elements, in the same method. Most of those were relaxed by a learned potential and then loosely by DFT, which in a few left the potential's cell as it was.", "In our tests the cohesive energies of 22 transition metals missed by 0.4 eV per atom on average, and a compound carries its elements' errors in proportion.", "The states at the Fermi level are averaged over about 0.1 eV.", "The formation energy is relative to bcc Ba, fcc Ag and hcp Zn.", "Our list of phases has no other structure of this formula, so none was compared."], "structure": {"origin_choice": 2, "cell": {"a": 4.44, "b": 7.415, "c": 6.211}, "sites": [["Ba", "2a", 0.25, 0.25, 0.0982], ["Ag", "2b", 0.25, 0.75, 0.3669], ["Zn", "4e", 0.25, 0.0505, 0.6012]], "relaxed_in": "r²SCAN", "before_relaxation": {"source": "a calculated one from the Alexandria database", "space_group": "Pmmn", "origin_choice": 2, "cell": {"a": 4.578, "b": 7.155, "c": 6.37}, "sites": [["Ba", "2a", 0.25, 0.25, 0.1046], ["Ag", "2b", 0.25, 0.75, 0.34], ["Zn", "4e", 0.25, 0.0455, 0.6094]]}}, "values": {"formation_energy_eV_per_atom": -0.2, "energy_above_hull_meV_per_atom": 70, "cohesive_energy_eV_per_atom": 2.16, "band_gap_eV": 0.0, "states_at_fermi_level_per_eV_per_atom": 0.51, "unenhanced_sommerfeld_coefficient_mJ_per_K2_per_mol_of_atoms": 1.21, "density_g_per_cm3": 6.11, "volume_Å3_per_atom": 25.56, "magnetic_order": "none", "dimensions_of_bonding": 3, "is_polar": false, "nearest_neighbours_Å": {"Ag–Zn": 2.66, "Zn–Zn": 2.66, "Ba–Zn": 3.42}, "neighbours": {"Ba": "8 Zn (2 at 3.42, 2 at 3.46 and 4 at 3.66 Å), 6 Ag (2 at 3.64, 2 at 4.00 and 2 at 4.07 Å) and 6 Ba (2 at 4.44 and 4 at 4.49 Å)", "Ag": "6 Zn (2 at 2.66 and 4 at 2.68 Å) and 6 Ba (2 at 3.64, 2 at 4.00 and 2 at 4.07 Å)", "Zn": "3 Zn (2 at 2.66 and 1 at 2.96 Å), 3 Ag (1 at 2.66 and 2 at 2.68 Å) and 4 Ba (1 at 3.42, 1 at 3.46 and 2 at 3.66 Å)"}, "lowest_mixture_of_other_formulas": [{"formula": "BaZn5", "space_group": "Cmcm", "share_of_atoms": 0.6, "formation_energy_eV_per_atom": -0.26, "structure_is_from": "the Materials Project"}, {"formula": "BaAg2", "space_group": "P6/mmm", "share_of_atoms": 0.3, "formation_energy_eV_per_atom": -0.291, "structure_is_from": "the Materials Project"}, {"formula": "BaAg", "space_group": "Pnma", "share_of_atoms": 0.1, "formation_energy_eV_per_atom": -0.267, "structure_is_from": "the Materials Project"}], "energy_above_that_mixture_meV_per_atom": 70}, "notes_on_the_results": {"notes": ["The BaAg₂ in the mixture lies 7 meV per atom below a measured form, which is in space group Imma (COD 2009180).", "No lower state came from starting with parallel spins."]}, "run_times": {"relaxation_and_ground_state": ["The learned potential PET-MAD, first guess at the structure, which DFT may not use (8 atoms): 14 s on 4 vCPUs (AMD EPYC).", "r²SCAN single point, 5 runs (8 atoms): from 11 s (160 k-points, spin-polarised, light settings) to 27 s (420 k-points) on 4 vCPUs, summing to 94 s.", "r²SCAN relaxation, 2 runs (8 atoms): 16 s (200 k-points, 7 steps) and 19 s (420 k-points, 5 steps) on 16 vCPUs (Intel Xeon).", "r²SCAN single point with band energies (8 atoms, 210 k-points, bands at 212 k-points): 11 s on 16 vCPUs (Intel Xeon).", "Together these used 19 vCPU-minutes."]}}